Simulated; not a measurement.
{"material": "amorphous As₂₇Ge₂₁Si₁₈Se₃₄", "family": "selector and phase-change alloys", "design": {"base": "Se", "second": "As", "second_percent": 27, "third": "Si", "third_percent": 18, "fourth": "Ge", "fourth_percent": 21}, "nominal_atomic_percent": {"As": 27.0, "Ge": 21.0, "Se": 34.0, "Si": 18.0}, "method": "One cell of this glass, which learned potentials quenched from the melt and DFT then relaxed. One cell's values scatter about the glass's. The melts were cooled under a load, which was chosen to bring six trial glasses near their measured densities. So fast a quench leaves more disorder than a real glass has, and the composition may really crystallise or unmix. VASP then calculated the cells in r²SCAN+rVV10 at one k-point, without spin. A cell counts as relaxed if no force is over 0.15 eV/Å. A learned potential proposes how the ions follow a strain or a field, and directions in which it slides are pinned. That can leave one cell's modulus a fifth too high. The moduli are Voigt's averages, an upper bound. Neighbours are counted within 0.4 Å of the sum of their covalent radii but not across four-membered rings, and their means are over the atoms. The mean bond length averages each kind of bond's median. The formation energy is from the elements' crystals and molecules, whose runs had their own cutoff and k-meshes, with no correction. The electrons' responses are plain r²SCAN's. The spectrum is of independent electrons on a finer mesh, with the empty bands raised by HSE06's shift. Tauc's line is fitted where α is 100,000 to 400,000 per cm. The index is at 1550 nm, from that spectrum alone. The index leaves out the defects' absorption, below the Tauc gap or under 0.25 eV in r²SCAN. A nearly gapless cell's index can be a fifth from the others'.", "check_against_measurements": {"summary": "Against measurements on chalcogenide films and glasses, this method's mean error, and its root-mean-square error in a change, were: density 3% low and 4% (32 cases, and 1 with no value); Young's modulus 14% low and 20% (32 cases); index 7% high and 11% (18 cases); dielectric constant κ 4% high and 24% (8 cases, and 2 with no value); Tauc gap 22% low and 29% (27 cases). Over amorphous materials of all sorts, they were 1% high and 2% for 50 bond lengths, and 1% high and 13% for 53 coordination numbers. Between like materials the Tauc gap did no better than predicting no change. There were too few cases to judge dielectric constant κ. No formation energy or thermal conductivity was compared.", "properties": {"density": {"bar": "met", "least_change_taken_as_resolved": "10%"}, "Young's modulus": {"bar": "missed, with an error in a change of 20%, against a bar of 13% and 44% for predicting no change", "least_change_taken_as_resolved": "22%"}, "refractive index": {"bar": "missed, with an error in a change of 11%, against a bar of 3.5% and 22% for predicting no change", "least_change_taken_as_resolved": "13%"}, "mean bond length": {"bar": "missed, with an error in a change of 2.7% among films, against a bar of 2% and 22% for predicting no change", "least_change_taken_as_resolved": "4%"}, "mean coordination number": {"bar": "missed, with an error in a change of 13% (15% among films), against a bar of 10% and 69% for predicting no change", "least_change_taken_as_resolved": "17%"}}, "failed": {"Tauc gap, between like materials": "an error in a change of 29%, against a bar of 9% and 24% for predicting no change"}}, "atoms_in_the_cell": {"As": 28, "Ge": 21, "Se": 34, "Si": 18}, "density_g_per_cm3": 4.322, "youngs_modulus_gpa": 34.159, "mean_coordination": 3.03, "mean_bond_length_angstrom": 2.42, "formation_energy_ev_per_atom": -0.093, "refractive_index": 3.479, "tauc_gap_ev": 0.899, "bulk_modulus_gpa": 24.259, "shear_modulus_gpa": 13.498, "hse06_gap_between_levels_at_gamma_ev": 0.283, "failures": ["It gave no response to a field. Its gap in r²SCAN is under 0.25 eV, which is too narrow for a finite field."], "structure_from_the_learned_potential": {"cubic_cell_side_angstrom": 13.75, "positions_angstrom": {"As": [[1.177, 10.944, 7.086], [5.96, 4.938, 7.499], [7.837, 6.663, 10.482], [3.346, 12.105, 4.69], [7.331, 3.457, 0.482], [9.755, 7.335, 13.101], [2.766, 6.799, 10.952], [8.803, 8.777, 11.268], [7.365, 10.961, 0.715], [3.238, 8.5, 9.219], [1.096, 0.848, 5.512], [2.177, 6.967, 7.536], [4.964, 11.251, 1.339], [5.198, 9.065, 5.783], [7.807, 5.949, 0.154], [3.718, 9.19, 2.089], [9.108, 10.029, 4.939], [2.219, 5.1, 9.204], [7.569, 10.332, 8.515], [1.146, 2.905, 6.865], [13.07, 8.763, 9.934], [2.182, 7.656, 0.764], [6.612, 12.141, 7.056], [9.312, 0.113, 12.867], [5.542, 12.192, 3.565], [4.362, 3.842, 8.869], [12.258, 0.347, 1.583], [5.872, 6.824, 8.961]], "Ge": [[1.719, 4.937, 5.382], [5.084, 7.803, 3.662], [9.673, 12.373, 4.823], [12.425, 0.89, 5.354], [6.88, 8.262, 7.354], [0.326, 7.573, 2.486], [13.278, 3.245, 2.025], [11.001, 5.77, 11.652], [3.416, 3.643, 4.088], [5.05, 5.341, 3.333], [3.789, 11.085, 6.961], [8.708, 13.499, 6.83], [11.519, 2.628, 3.828], [5.916, 6.325, 12.144], [11.715, 7.997, 1.28], [9.445, 2.719, 2.409], [10.694, 5.967, 9.197], [1.358, 10.01, 9.318], [2.611, 4.217, 0.551], [1.421, 13.304, 7.604], [10.075, 13.451, 8.936]], "Se": [[8.602, 13.265, 2.888], [12.144, 12.225, 4.682], [12.26, 7.914, 6.353], [8.584, 6.949, 6.274], [8.125, 1.966, 6.081], [1.13, 8.731, 4.513], [5.591, 0.639, 0.291], [7.115, 8.475, 2.625], [3.641, 0.235, 8.214], [10.98, 4.178, 0.956], [5.105, 8.667, 12.344], [1.043, 11.653, 1.916], [7.015, 2.302, 10.84], [11.277, 11.441, 8.105], [0.172, 0.452, 9.408], [13.278, 5.774, 12.487], [12.888, 5.149, 8.674], [11.172, 4.306, 5.536], [4.711, 2.134, 5.372], [2.958, 2.368, 2.161], [9.261, 4.083, 8.77], [0.843, 9.173, 13.195], [3.617, 3.195, 12.226], [7.346, 4.909, 3.825], [6.544, 11.97, 11.167], [1.391, 0.445, 12.949], [11.53, 1.402, 7.632], [0.11, 5.309, 3.468], [12.377, 2.213, 11.758], [10.377, 6.898, 3.112], [2.458, 11.478, 10.857], [10.997, 10.419, 1.634], [12.495, 12.115, 11.957], [4.668, 5.623, 1.051]], "Si": [[3.445, 2.336, 7.26], [8.608, 2.355, 12.522], [0.773, 12.896, 11.176], [10.653, 3.511, 12.5], [8.246, 6.512, 2.463], [12.866, 0.335, 13.062], [9.982, 2.988, 6.906], [0.575, 7.57, 11.555], [6.94, 9.972, 12.304], [12.558, 11.859, 2.313], [7.142, 12.951, 13.156], [10.286, 7.802, 7.546], [5.699, 2.569, 12.704], [13.585, 7.241, 8.124], [6.77, 10.747, 5.115], [9.912, 0.609, 1.369], [2.228, 10.403, 3.48], [9.62, 10.062, 7.378]]}}, "structure_relaxed_by_dft": {"cubic_cell_side_angstrom": 13.782, "positions_angstrom": {"As": [[1.324, 10.884, 7.166], [5.955, 4.956, 7.487], [7.806, 6.598, 10.559], [3.398, 12.142, 4.717], [7.344, 3.408, 0.419], [9.751, 7.386, 13.065], [2.742, 6.763, 11.075], [8.765, 8.756, 11.223], [7.38, 10.959, 0.728], [3.306, 8.481, 9.403], [1.153, 0.829, 5.569], [2.215, 7.119, 7.602], [4.96, 11.274, 1.327], [5.206, 9.085, 5.787], [7.855, 5.885, 0.068], [3.726, 9.244, 2.108], [9.131, 10.024, 4.937], [2.185, 5.186, 9.225], [7.564, 10.388, 8.488], [1.128, 2.845, 6.982], [13.126, 8.852, 9.983], [2.256, 7.667, 0.786], [6.632, 12.207, 7.021], [9.291, 0.127, 12.92], [5.576, 12.223, 3.541], [4.333, 3.928, 8.858], [12.265, 0.421, 1.592], [5.87, 6.863, 8.997]], "Ge": [[1.637, 4.963, 5.632], [5.068, 7.773, 3.672], [9.721, 12.378, 4.824], [12.509, 0.875, 5.283], [6.898, 8.28, 7.35], [0.379, 7.648, 2.503], [13.718, 3.439, 2.037], [10.996, 5.783, 11.624], [3.379, 3.747, 4.317], [5.068, 5.289, 3.407], [3.891, 11.07, 6.971], [8.753, 13.526, 6.796], [11.763, 2.716, 3.745], [5.87, 6.307, 12.214], [11.794, 8.015, 1.195], [9.584, 2.81, 2.407], [10.704, 6.016, 9.175], [1.453, 10.034, 9.442], [2.505, 4.189, 0.522], [1.486, 13.275, 7.642], [10.112, 13.509, 8.904]], "Se": [[8.629, 13.264, 2.885], [12.187, 12.234, 4.65], [12.309, 7.967, 6.36], [8.609, 6.971, 6.23], [8.221, 1.967, 6.014], [1.124, 8.836, 4.536], [5.461, 0.56, 0.216], [7.094, 8.378, 2.555], [3.648, 0.279, 8.411], [10.926, 4.2, 0.833], [5.116, 8.675, 12.398], [1.059, 11.72, 1.901], [6.961, 2.26, 10.808], [11.305, 11.443, 8.144], [0.044, 0.168, 9.394], [13.283, 5.763, 12.473], [12.944, 5.227, 8.681], [11.232, 4.359, 5.501], [4.702, 2.127, 5.461], [2.425, 2.488, 2.451], [9.343, 4.048, 8.753], [0.858, 9.182, 13.262], [3.61, 3.202, 12.243], [7.426, 4.805, 3.754], [6.569, 11.991, 11.185], [1.346, 0.553, 12.968], [11.599, 1.378, 7.56], [0.185, 5.415, 3.577], [12.338, 2.219, 11.694], [10.418, 6.881, 3.044], [2.497, 11.506, 11.018], [11.063, 10.463, 1.587], [12.541, 12.136, 12.1], [4.56, 5.477, 1.117]], "Si": [[3.43, 2.31, 7.357], [8.584, 2.349, 12.459], [0.778, 12.898, 11.276], [10.612, 3.515, 12.444], [8.299, 6.453, 2.4], [12.849, 0.408, 13.089], [10.072, 2.993, 6.854], [0.554, 7.598, 11.604], [6.951, 9.983, 12.324], [12.586, 11.937, 2.278], [7.127, 12.965, 13.196], [10.309, 7.838, 7.518], [5.686, 2.511, 12.718], [13.624, 7.34, 8.166], [6.799, 10.773, 5.095], [9.906, 0.654, 1.392], [2.233, 10.487, 3.49], [9.635, 10.103, 7.375]]}}, "run_times": ["melt and quench on a learned NEP in LAMMPS, and an anneal on PET-MAD-S 1.6, 6 runs (96 to 101 atoms): 1,351 to 1,449 s each on 4 vCPUs (AMD EPYC).", "r²SCAN+rVV10 relaxation in VASP, 6 runs (96 to 101 atoms): 312 to 866 s each on 16 vCPUs (AMD EPYC, Intel Xeon).", "r²SCAN response to a field in VASP, 3 runs (96 to 99 atoms): 1,369 to 2,503 s each on 16 vCPUs (AMD EPYC, Intel Xeon).", "r²SCAN+rVV10 force constants in VASP, 3 runs (96 to 99 atoms): 321 to 410 s each on 16 vCPUs (Intel Xeon).", "r²SCAN+rVV10 elastic constants in VASP, 6 runs (96 to 101 atoms): 550 to 1,162 s each on 16 vCPUs (AMD EPYC, Intel Xeon).", "HSE06 levels in VASP, 4 runs (96 to 101 atoms): 120 to 299 s each on 16 vCPUs (AMD EPYC, Intel Xeon).", "r²SCAN optical spectrum in VASP, 4 runs (96 to 101 atoms): 361 to 747 s each on 16 vCPUs (AMD EPYC, Intel Xeon).", "r²SCAN response to a field in VASP, with no result: 118 s on 16 vCPUs (AMD EPYC)."]}